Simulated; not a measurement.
{"formula": "AlSb", "space_group": "F-43m", "property": "relaxed structure and ground state", "method": {"name": "PBE+D3", "program": "dft", "in_general": "The crystal is relaxed with density functional theory in a plane-wave PAW code, using PBE+D3, with spin. That is PBE, a GGA functional, with the D3(BJ) correction for dispersion forces. DFT starts from a learned potential's guess (PET-MAD or PET-OMat) where that lies near the starting structure, and from the starting structure too where the guess goes far. A few collinear magnetic orders are tried wherever a moment survives, and the relaxation keeps the starting symmetry unless such an order lowers it. All this is at 0 K, for perfectly ordered crystals, without zero-point energy, spin–orbit coupling or a Hubbard U."}, "structure": {"cell": {"a": 6.15}, "sites": [["Al", "4a", 0, 0, 0], ["Sb", "4c", 0.25, 0.25, 0.25]], "relaxed_in": "PBE+D3", "starting_structure": "a measured one from the Crystallography Open Database", "before_relaxation": {"space_group": "F-43m", "cell": {"a": 6.126}, "sites": [["Al", "4a", 0, 0, 0], ["Sb", "4c", 0.25, 0.25, 0.25]]}}, "values": {"volume_Å3_per_atom": 29.08, "density_g_per_cm3": 4.25, "formation_energy_eV_per_atom": -0.084, "band_gap_eV": 1.22, "least_direct_gap_eV": 1.56, "magnetic_order": "none"}, "measured": ["Measured at an unlisted temperature: a = 6.135 Å (Wyckoff, Crystal Structures, volume 1, 1963; COD 9008832). The relaxed volume is 0.7% larger.", "The calculation began from the structure of COD 1010152 (Owen and Preston, Proceedings of the Physical Society of London, 1923, doi:10.1088/1478-7814/36/1/339)."], "notes_on_the_results": {"notes": ["Relaxed AlSb: space group F-43m, 2 atoms in the primitive cell, 29.08 Å³ per atom, 4.25 g/cm³", "Neighbours: Al has 4 Sb at 2.66 Å [tetrahedron]. Sb has 4 Al at 2.66 Å [tetrahedron].", "Formation energy: −0.084 eV per atom, from fcc Al (space group Fm-3m) and rhombohedral Sb (space group R-3m).", "Magnetism: no moments survive from a start with parallel spins.", "Band gap (PBE+D3): 1.22 eV, indirect, from Γ to a point near k = (0.89, 0, 0). The least direct gap is 1.56 eV, at Γ. Here k is in the reciprocal axes of the conventional cell."]}, "run_times": {"this_calculation": ["PBE+D3 single point, 2 runs (2 atoms): 1 s (9×9×9 k-mesh) and 2 s (6×6×6 k-mesh, spin-polarised) on 4 vCPUs (Intel Xeon).", "PBE+D3 relaxation (2 atoms, 6×6×6 k-mesh, 4 steps): 2 s on 4 vCPUs (Intel Xeon).", "PBE+D3 single point with band energies, 2 runs (2 atoms, 6×6×6 k-mesh): 1 s (bands at 46 k-points) and 1 s (bands at 22 k-points) on 4 vCPUs (Intel Xeon).", "s-dftd3, D3 dispersion energies at several volumes (2 atoms): 1 s on 4 vCPUs (AMD EPYC).", "Together these used 32 vCPU-seconds."]}}